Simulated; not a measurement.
{"formula": "Sr6Au5Bi", "space_group": "Cmmm", "property": "Mössbauer parameters", "of": {"nucleus": "197Au"}, "method": {"name": "r²SCAN", "program": "dft", "known_error": "Those of linear gold(I) were 11 to 38% too small, and those of square-planar gold(III) up to 1.9 mm/s off, most of all where the measured one is near zero."}, "notes": ["Spin–orbit coupling is left out, which can move the gradients at and beside Au and Bi. In our tests it moved some heavy elements' by next to nothing, and Bi's in Bi₂Se₃ by over half.", "Where the asymmetry is near 1, the signs and Vzz's axis say little.", "The line was fitted to shifts from −1.47 to +2.45 mm/s, so one outside that range may be further off."], "caution": "Some of these results are doubtful; see the notes after them.", "values": {"sites": {"Au1": {"isomer_shift_mm_per_s": null, "quadrupole_splitting_mm_per_s": 1.17, "Vzz_1e21_V_per_m2": 9.63, "asymmetry": 0.98}, "Au2": {"isomer_shift_mm_per_s": null, "quadrupole_splitting_mm_per_s": 0.33, "Vzz_1e21_V_per_m2": 2.84, "asymmetry": 0.79, "Vzz_axis": "along c"}, "Au3": {"isomer_shift_mm_per_s": null, "quadrupole_splitting_mm_per_s": -0.92, "Vzz_1e21_V_per_m2": -8.68, "asymmetry": 0.1, "Vzz_axis": "along c"}}}, "structure": {"cell": {"a": 5.441, "b": 16.456, "c": 7.784}, "sites": [["Sr", "4k", 0, 0, 0.2397], ["Sr", "8n", 0, 0.3303, 0.2445], ["Au", "2b", 0.5, 0, 0], ["Au", "4i", 0, 0.1658, 0], ["Au", "4j", 0, 0.171, 0.5], ["Bi", "2c", 0.5, 0, 0.5]], "relaxed_in": "r²SCAN", "starting_structure": "a calculated one from the Alexandria database"}, "ground_state": {"method": "r²SCAN", "program": "dft", "energy_above_hull_meV_per_atom": 74, "magnetic_order": "none"}, "notes_on_the_results": {"notes": ["The parameters are for atoms at rest. Velocities are for the γ ray of 77.3 keV. The splitting has the sign of eQVzz, for the ground level's tabulated quadrupole moment Q of +547 mb (Stone, IAEA, INDC(NDS)-0833, 2021). A site's number counts its element's sites in the structure's order.", "At Au1 the isomer shift comes out as +7.00 mm/s.", "At Au1 the asymmetry is so near 1 that the quadrupole splitting and Vzz have no sign.", "At Au2 the isomer shift comes out as +6.64 mm/s.", "At Au2, a coarser mesh of k-points changes the quadrupole splitting by 0.05 mm/s.", "At Au3 the isomer shift comes out as +6.94 mm/s.", "By Löwdin's projections in the DFT code, Au1's d orbitals hold 9.72 electrons, and dxy + dx²−y² − (dxz + dyz)/2 − dz² is −0.02, with z along the axis of Vzz; Au2's d orbitals hold 9.70 electrons, and dxy + dx²−y² − (dxz + dyz)/2 − dz² is 0.00, with z along the axis of Vzz; Au3's d orbitals hold 9.74 electrons, and dxy + dx²−y² − (dxz + dyz)/2 − dz² is +0.01, with z along the axis of Vzz. These counts move charge from anions to cations, so they compare only between sites with like neighbours, and to about 0.03 electron. A positive imbalance makes Vzz more positive, but uneven p orbitals, which aren't counted, often outweigh it.", "The isomer shift is against a source in Pt, from the density at the nucleus by a straight line that is fitted to the measured shifts of 12 sites. It misses those by nearly a fifth of their range, so the shift isn't given as a value."]}, "run_times": {"this_property": ["r²SCAN single point with electric field gradients (12 atoms, 540 k-points): 62 s on 4 vCPUs (Intel Xeon).", "r²SCAN single point with electric field gradients on a coarser k-mesh as a check (12 atoms, 270 k-points): 39 s on 4 vCPUs (Intel Xeon).", "r²SCAN single point (12 atoms, 270 k-points): 26 s on 16 vCPUs (Intel Xeon).", "Together these used 14 vCPU-minutes."]}}